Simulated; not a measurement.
{"formula": "NbV3O10", "space_group": "P-4m2", "property": "relaxed structure and formation energy", "method": {"name": "r²SCAN+rVV10", "program": "dft", "known_error": "On layered crystals in our tests, it missed measured formation enthalpies by 0.08 eV per atom and volumes by 1.9% on average. Its competing phases and elements may have used one too. Put on one zero, their energies agreed within 0.13 meV per atom in nine of ten, but about one magnetic run in fifty ended in another state."}, "notes": ["The hull is built from a list of measured and predicted phases of these elements, in the same method. Most of those were relaxed by a learned potential and then loosely by DFT, which in a few left the potential's cell as it was.", "In our tests the cohesive energies of 22 transition metals missed by 0.4 eV per atom on average, and a compound carries its elements' errors in proportion.", "A label such as V1 counts that element's sites, in the structure's order.", "The formation energy is relative to bcc Nb, bcc V and O₂ molecules.", "Our list of phases has no other structure of this formula, so none was compared.", "The gap in r²SCAN+rVV10 is typically 20 to 30% too narrow, by our tests."], "caution": "Some of these results are doubtful; see the notes after them.", "values": {"formation_energy_eV_per_atom": -2.525, "energy_above_hull_meV_per_atom": 98, "cohesive_energy_eV_per_atom": 6.1, "band_gap_eV": 1.51, "gap_is_direct": true, "least_direct_gap_eV": 1.51, "density_g_per_cm3": 3.75, "volume_Å3_per_atom": 12.82, "magnetic_order": "none", "dimensions_of_bonding": 2, "is_polar": false, "nearest_neighbours_Å": {"V–O": 1.59, "Nb–O": 1.84}, "neighbours": {"Nb": "4 O at 1.84 Å [NbO₄ tetrahedron]", "V1": "4 O at 1.71 Å [VO₄ tetrahedron]", "V2": "5 O (1 at 1.59, 2 at 1.85 and 2 at 1.90 Å) [VO₅ square pyramid; 1 more O at 2.52 Å]", "O1": "1 V at 1.59 Å", "O2": "1 Nb at 1.84 Å and 1 V at 1.85 Å (Nb–O–V 131°)", "O3": "2 V at 1.71 and 1.90 Å (137° apart)"}, "shortest_distances_of_other_pairs_Å": {"Nb–V": 3.36, "V–V": 3.36}, "lowest_mixture_of_other_formulas": [{"formula": "NbVO5", "space_group": "P4/n", "share_of_atoms": 0.5, "formation_energy_eV_per_atom": -2.738, "structure_is_from": "the Materials Project"}, {"formula": "V2O5", "space_group": "P4/n", "share_of_atoms": 0.5, "formation_energy_eV_per_atom": -2.507, "structure_is_from": "our own calculations"}], "energy_above_that_mixture_meV_per_atom": 98}, "structure": {"cell": {"a": 6.606, "c": 4.111}, "sites": [["Nb", "1a", 0, 0, 0], ["V", "1b", 0.5, 0.5, 0], ["V", "2g", 0, 0.5, 0.1527], ["O", "2g", 0, 0.5, 0.7663], ["O", "4j", 0.2278, 0, 0.7417], ["O", "4k", 0.2836, 0.5, 0.2299]], "relaxed_in": "r²SCAN+rVV10", "before_relaxation": {"source": "a calculated one from the Materials Project", "space_group": "P-4m2", "cell": {"a": 6.716, "c": 4.511}, "sites": [["Nb", "1a", 0, 0, 0], ["V", "1b", 0.5, 0.5, 0], ["V", "2g", 0, 0.5, 0.134], ["O", "2g", 0, 0.5, 0.7746], ["O", "4j", 0.228, 0, 0.7615], ["O", "4k", 0.2823, 0.5, 0.2124]]}}, "notes_on_the_results": {"notes": ["A learned potential took the relaxation's first steps, and DFT finished it. Its relaxation looked for no distortion of lower symmetry, except any that an order of spins or orbitals brings. A separate calculation of its harmonic phonons, in the same method, gave an imaginary mode. That may mean that the crystal would distort at 0 K. These values are for the structure as given.", "Through its 4 O, Nb shares corners with 4 V. Through its 4 O, V1 shares corners with 4 V (V–O–V 137°). Through its 5 O, V2 shares corners with 2 Nb and 2 V (V–O–V 137°).", "The strongest bonds, judged by their lengths, form layers, and the shortest contact between those is V–O at 2.52 Å. The longer bonds between the layers would make it count as three-dimensional if all were about 0.1 Å shorter, so calling it layered says little about how firmly the layers hold.", "The V₂O₅ in the mixture lies 13 meV per atom below a measured form, which is in space group Pmmn (COD 2020756).", "No moments survive from a start with parallel spins.", "The band gap is direct, at Γ."]}, "run_times": {"relaxation_and_ground_state": ["The learned potential PET-OMat, first guess at the structure, which DFT may not use (14 atoms): 8 s on 4 vCPUs (Intel Xeon).", "r²SCAN+rVV10 single point, 2 runs (14 atoms): 12 s (192 k-points) and 13 s (48 k-points, spin-polarised) on 4 vCPUs (AMD EPYC).", "r²SCAN+rVV10 relaxation, 2 runs (14 atoms, 48 k-points): 10 s (2 steps) and 13 s (9 steps) on 4 vCPUs (AMD EPYC).", "r²SCAN+rVV10 single point with band energies (14 atoms, 48 k-points, bands at 60 k-points): 6 s on 16 vCPUs (Intel Xeon).", "r²SCAN+rVV10 single point with band energies (14 atoms, 48 k-points, bands at 3 k-points): 10 s on 4 vCPUs (AMD EPYC).", "Together these used 6.0 vCPU-minutes."]}}